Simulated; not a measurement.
{"step": "NBN* → BN* + N*", "face": "Rh(111)", "about": "Part of a survey of atoms and small clusters of C, B, Si and P, some with N or O, which a precursor or co-reactant might leave in the thermal atomic layer deposition of Rh on itself. The slab was cut from the crystal at rev-vdW-DF2's lattice (a = 3.811 Å), and is 6.6 Å thick, with its lowest 50% of atoms held. In rev-vdW-DF2's tests of this slab with Cl, CO and an adatom, a finer k-mesh than the energies' moved an energy of adsorption by up to 0.01 eV (0.6%), a wider cell (where the site was the same) by 0.04 eV (2.1%), and more held layers by 0.06 eV (3.0%), where the percentages are of those energies' mean size. The clean slab has no moment in rev-vdW-DF2, but r²SCAN+rVV10 has a magnetic state that is 3 meV an atom lower, which isn't used.", "method": "Plane-wave PAW DFT in our DFT code. rev-vdW-DF2 made the structures and vibrations, from starts that learned potentials proposed, and r²SCAN+rVV10, optB88-vdW and RPBE are single points on those structures. optB88-vdW is close kin to rev-vdW-DF2, so their agreement shows little, and RPBE has no dispersion, so it binds large fragments too weakly. A star marks what is adsorbed. Each fragment is alone in its cell on a clean face, where a film that grows is crowded and rough. Energies are electronic, with no zero-point energy unless they say so. The slab is Rh64, with its lowest 32 atoms held, in a cell of 1.01 nm² by 22.5 Å, with a dipole correction. Its k-mesh is 2×2 shifted for structures and 3×3 shifted for energies, which are extrapolated from a Gaussian smearing of 0.2 eV. Each energy had a search for lower electronic states. rev-vdW-DF2's also tested for a magnet, and the other methods have spin only where it found one. Wavenumbers are with the slab held still, so by the reduced mass the stretch of a bond to one of its atoms is too low, by up to about half where that atom is much the lighter. Reactants and products are each at their lowest found, and apart, from runs that aren't among those timed here. Atoms count as bonded within 1.22 times the sum of their covalent radii plus 0.1 Å, and hollows of different stacking aren't told apart.", "search": "The learned potential PET-MAD began 18 scans and 40 guesses with the bonds half made, and refined the lowest, which it also tried at 24 other places. Another learned potential climbed from 32 copies of the lowest tops. DFT tried 3 of the lowest paths, and a lower one may exist. Moves between sites and conformers are taken to be faster than the step. One calculator jumped between all these structures, which is the likely cause of any warning on its trajectory's energy.", "known_errors": ["Against 15 barriers of small molecules on Ru, Rh, Ir and NiAl, derived from measurements (three are those of functionals that match molecular beams, one of them RPBE), the mean absolute error was 0.41 eV (46% of the mean size) in rev-vdW-DF2, 0.50 (55%) in r²SCAN+rVV10, 0.35 (39%) in optB88-vdW and 0.16 (18%) in RPBE. On average rev-vdW-DF2 put the 7 from the gas 0.56 eV (77%) too low, the 5 splittings on the surface 0.29 eV (31%) too low and the 3 recombinations 0.28 eV (22%) too high. In rev-vdW-DF2, 29 differences between them of over 0.2 eV (0.87 on average) were 58% off, and 86% had the right sign. So rev-vdW-DF2 missed our pass mark (0.2 eV and 25%, with differences under 50% off and 85% right in sign). RPBE met it. Trends between faces are barely tested. No measured case had a halogen, a precursor or a large ligand, or was on Mo or a silicide.", "No measured case had B, Si, P, a bare cluster or a C–C scission, and the error in an energy of formation grows with each atom.", "A random 162 steps were searched again on PET-MAD alone, about three times as hard and from another seed. In rev-vdW-DF2 its top was over 0.1 eV lower (about 14% of a typical barrier) in 24, and that much higher in 11. Only 10 of the lower ones were converged saddles that lead to the products, and those were at most 0.5 eV lower.", "As a test of the program alone, VASP made r²SCAN+rVV10 single points on the same structures for 1099 steps of smaller fragments without spin. Its barriers differed from our DFT code's by a mean 0.004 eV (0.6% of their mean size), and by at most 0.03."], "outcome": "The top is a saddle that was converged on DFT's forces, with a negative curvature along its mode. DFT relaxations from its two sides gave the structures before and after it. Those could stop at 0.05 eV/Å, so either may be a shelf and no true minimum.", "top_above_the_reactants_eV": {"rev-vdW-DF2": 1.07, "r²SCAN+rVV10": 1.11, "optB88-vdW": 1.07, "RPBE": 0.98, "range": "0.13 eV, 12% of their mean size (0.04 eV without RPBE)"}, "reaction_energy_eV": {"rev-vdW-DF2": -0.3, "r²SCAN+rVV10": -0.4, "optB88-vdW": -0.24, "RPBE": -0.28, "range": "0.16 eV, 52% of their mean size (0.16 eV without RPBE)", "signs": "agree"}, "rates": {"about": "By transition-state theory, at kT/h over the highest in free energy of the top and the two sides, with no tunnelling, diffusion or count of equivalent paths. Where two fragments meet, a constant is per site, and is to be multiplied by both coverages. The adsorbate's atoms vibrate harmonically on a rigid slab, with imaginary modes and those under 50 cm⁻¹ raised to that, which understates the entropy of what is loosely bound.", "°C": [200, 300, 400], "forward": {"rev-vdW-DF2_zero_point_change_to_the_top_eV": -0.04, "rev-vdW-DF2_prefactor_over_the_top_at_300_°C_per_s": "4.8e+12", "log10_rate_constant_per_s": {"rev-vdW-DF2": [1.7, 3.6, 5.0], "r²SCAN+rVV10": [1.2, 3.2, 4.7], "optB88-vdW": [1.6, 3.6, 5.0], "RPBE": [2.6, 4.4, 5.7], "range": [1.4, 1.2, 1.0], "range_without_RPBE": [0.5, 0.4, 0.3]}}, "backward": {"rev-vdW-DF2_zero_point_change_to_the_top_eV": -0.03, "rev-vdW-DF2_prefactor_over_the_top_at_300_°C_per_s": "1.2e+13", "log10_rate_constant_per_s": {"rev-vdW-DF2": [-1.2, 1.4, 3.1], "r²SCAN+rVV10": [-2.8, 0.0, 2.0], "optB88-vdW": [-0.6, 1.9, 3.6], "RPBE": [0.0, 2.3, 4.0], "range": [2.8, 2.3, 2.0], "range_without_RPBE": [2.2, 1.9, 1.6]}}}, "in_rev-vdW-DF2": {"apart": {"NBN*": "N to 3 Rh (×2); B to 3 Rh", "BN*": "B to 3 Rh; N to 3 Rh", "N*": "N to 3 Rh"}, "along_the_path": {"before": {"eV_against_the_top_on_the_structures_mesh": -0.91, "parting_B2–N3_Å": 1.41, "bonded": "N to 2 Rh; B to 3 Rh; N to 3 Rh"}, "top": {"eV_against_the_top_on_the_structures_mesh": 0.0, "parting_B2–N3_Å": 1.98, "bonded": "N to 2 Rh; B to 3 Rh; N to 3 Rh"}, "after": {"eV_against_the_top_on_the_structures_mesh": -1.18, "parting_B2–N3_Å": 3.04, "bonded": "N to 3 Rh (×2); B to 3 Rh"}}, "at_the_top": {"bonds_to_the_slab_Å": {"N1–Rh(s)": [2.1, 2.12], "B2–Rh(s)": [1.95, 2.18, 2.47], "N3–Rh(s)": [1.92, 2.0, 2.03]}, "own_bonds_Å": {"N1–B2": 1.38, "B2–N3": 1.98}, "bader_charge_e": -0.81, "bader_charges_e": {"N1": -1.38, "B2": 1.32, "N3": -0.75}, "work_function_eV": {"clean": 5.43, "with_it": 5.65}, "d_band_centre_of_the_bonded_atoms_when_clean_eV": -1.77, "largest_move_of_a_slab_atom_Å": 0.17, "wavenumbers_cm-1": "430i 227 256 287 373 434 509 562 1238", "structure_Å": "N1 0.00 0.00 1.73; B2 1.01 -0.89 1.45; N3 1.98 -2.61 1.27; Rh(s) -0.67 -1.10 0.07; Rh(s) 0.76 1.20 0.16; Rh(s) 2.26 -1.11 -0.03; Rh(s) 0.71 -3.45 0.11; Rh(s) 3.45 -3.45 0.16"}}, "run_times": ["a search for a fragment's poses with the learned potential PET-MAD (67 atoms): 226 s on 16 vCPUs (AMD EPYC).", "a search for a step's saddles with the learned potential PET-MAD (67 atoms): 431 s on 16 vCPUs (AMD EPYC).", "rev-vdW-DF2 search for a saddle and its ends in our DFT code, with the learned potential PET-MAD choosing the steps (67 atoms): 891 s on 16 vCPUs (AMD EPYC).", "rev-vdW-DF2 relaxation of a slab in our DFT code (64 atoms): 27 s on 16 vCPUs (AMD EPYC).", "rev-vdW-DF2 single point on a slab in our DFT code, with a search for lower electronic states, 3 runs (64 to 67 atoms): 21 to 269 s each on 16 vCPUs (AMD EPYC).", "r²SCAN+rVV10 single point on a slab in our DFT code, with a search for lower electronic states, 2 runs (64 to 67 atoms): 103 to 114 s each on 16 vCPUs (AMD EPYC).", "optB88-vdW single point on a slab in our DFT code, with a search for lower electronic states, 2 runs (64 to 67 atoms): 43 to 64 s each on 16 vCPUs (AMD EPYC).", "RPBE single point on a slab in our DFT code, with a search for lower electronic states, 2 runs (64 to 67 atoms): 26 to 107 s each on 16 vCPUs (AMD EPYC, Intel Xeon).", "searches for saddles and their ends with a learned potential, and not DFT (67 atoms): 17 s on one shared H100.", "rev-vdW-DF2 force constants of an adsorbate by finite differences in our DFT code (67 atoms): 246 s on 16 vCPUs (AMD EPYC)."]}